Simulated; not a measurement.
{"material": "amorphous Sc₀.₉B₀.₁O₁.₅ on GaSb", "family": "amorphous insulators on silicon, germanium and other cubic channels", "design": {"channel": "GaSb", "host": "Sc", "guest": "B", "share": 0.1, "nitrogen": 0}, "what": "one periodic stack of amorphous Sc₀.₉B₀.₁O₁.₅ and GaSb(001), with two interfaces", "formula": "Ga48Sc59B7O111Sb40", "method": "A stack is periodic, with two abrupt interfaces on GaSb(001), and has no native oxide, interlayer, hydrogen or fixed charge. Both of the channel's faces end in Ga. The insulator has just enough extra anions to take the electrons of the faces' cut bonds. The insulator was melted and quenched between the faces by the learned potential PET-MAD, with every mass set to 25 u, under restraints that keep the channel whole, its back bonds free of anions, the anions apart and the film unpolarised. Then r²SCAN relaxed it for up to about eight steps at one k-point, with the channel's inner planes held, and lined up the two sides by the potentials at their atoms. The insulator's edges are medians over 6 cells of the glass alone, which PET-MAD quenched and r²SCAN relaxed. They are from PBE0 with 1/ε∞ of exact exchange, in one snapshot of PET-MAD's zero-point and 300 K vibrations. The channel's edges are HSE06's at r²SCAN's lattice, with the valence edge raised as spin–orbit coupling raises r²SCAN's. The code is our DFT code, but for the channel's lattice and spin–orbit shift and the glass's ε∞, which are VASP's.", "check_against_measurements": {"summary": "This method failed its check, against internal photoemission from one group on 12 channels and photoemission from seven groups on silicon. Between channels, a change in the insulator's conduction edge over the channel's valence edge was 0.68 eV off (root mean square), where 0.5 was allowed and predicting no change gives 0.70. A change of insulator was 0.69 eV off for electrons, against 0.64, and 0.87 for holes, against 0.92. Without silica, both were about twice as far off as predicting no change. Against internal photoemission, the conduction edges of insulators other than silica lay 0.5 eV too low on silicon, on average, and 0.5 eV too high on germanium. Barriers for holes were 0.7 eV too high on average, and Al₂O₃'s and HfO₂'s on silicon 0.9 to 2.3 eV too high. Nine of the alloy channels weren't compared, SiGe among them. The channel's gap, which the barrier for electrons subtracts, is unchecked, as are the density, the permittivity and the bonds.", "properties": {}}, "caveats": ["The potential feels no long-range field, and it sets where the ions near the interface end up, and so the interface's dipole. Melting eight pairs again in r²SCAN moved their mean barriers by up to 0.7 eV, and the standard errors leave that out.", "A stack has a gap if r²SCAN gives it over 0.3 eV at its one k-point. The others are averaged in, and the mean is unsound if they are the majority.", "By our own rule, a cell is partly crystallised if its cations' strongest Bragg peak is over half a perfect crystal's. Glassy ones have 0.15 to 0.4 of it, and some lie between.", "The hybrid's gaps of these glasses can miss those of real films by about 2 eV either way. Silica's is 9.9 eV against a measured 8.9 (Afanas'ev and Stesmans, 2000)."], "this_stack": {"electron_barrier_ev": 2.377, "hole_barrier_ev": 3.157, "r2scan_gap_at_one_k_point_ev": 1.074}, "mean_of_all_stacks": {"electron_barrier_ev": 2.213, "hole_barrier_ev": 3.32, "percent_with_a_gap": 100.0}, "partly_crystallised": false, "strongest_bragg_peak_of_the_cations": 0.202, "mean_atom_of_the_channel_faces": {"bonds_to_insulator_anions": 1.938, "bonds_to_insulator_cations": 0.125, "bonds_along_the_face": 0.0, "share_with_under_four_bonds": 0.125}, "largest_force_left_ev_angstrom": 0.071, "quench_ps": 14.1, "structure_from_learned_potential": {"lattice_angstrom": [[12.272, 0.0, 0.0], [0.0, 12.272, 0.0], [0.0, 0.0, 33.824]], "sites_fractional": [["Ga", 0.0434, 0.052, 0.4446], ["Ga", 0.2543, 0.2261, 0.4663], ["Ga", 0.9813, 0.464, 0.4582], ["Ga", 0.2878, 0.7907, 0.4586], ["Ga", 0.4964, 0.0026, 0.4495], ["Ga", 0.7654, 0.2876, 0.4745], ["Ga", 0.5248, 0.5227, 0.4543], ["Ga", 0.7127, 0.711, 0.443], ["Sb", 0.1385, 0.3711, 0.4157], ["Sb", 0.3774, 0.137, 0.4085], ["Sb", 0.1347, 0.8784, 0.4103], ["Sb", 0.3775, 0.6329, 0.4118], ["Sb", 0.6371, 0.3728, 0.4146], ["Sb", 0.8766, 0.1498, 0.4099], ["Sb", 0.6346, 0.8846, 0.4071], ["Sb", 0.8788, 0.6124, 0.4092], ["Ga", 0.0082, 0.2575, 0.3644], ["Ga", 0.2542, 0.0027, 0.3634], ["Ga", 0.0024, 0.7519, 0.3651], ["Ga", 0.2512, 0.5019, 0.3664], ["Ga", 0.5071, 0.2572, 0.3643], ["Ga", 0.7671, 0.0125, 0.3638], ["Ga", 0.5019, 0.7537, 0.3638], ["Ga", 0.7495, 0.4976, 0.363], ["Sb", 0.125, 0.125, 0.3175], ["Sb", 0.375, 0.375, 0.3175], ["Sb", 0.125, 0.625, 0.3175], ["Sb", 0.375, 0.875, 0.3175], ["Sb", 0.625, 0.125, 0.3175], ["Sb", 0.875, 0.375, 0.3175], ["Sb", 0.625, 0.625, 0.3175], ["Sb", 0.875, 0.875, 0.3175], ["Ga", 0.0, 0.0, 0.2721], ["Ga", 0.25, 0.25, 0.2721], ["Ga", 0.0, 0.5, 0.2721], ["Ga", 0.25, 0.75, 0.2721], ["Ga", 0.5, 0.0, 0.2721], ["Ga", 0.75, 0.25, 0.2721], ["Ga", 0.5, 0.5, 0.2721], ["Ga", 0.75, 0.75, 0.2721], ["Sb", 0.125, 0.375, 0.2268], ["Sb", 0.375, 0.125, 0.2268], ["Sb", 0.125, 0.875, 0.2268], ["Sb", 0.375, 0.625, 0.2268], ["Sb", 0.625, 0.375, 0.2268], ["Sb", 0.875, 0.125, 0.2268], ["Sb", 0.625, 0.875, 0.2268], ["Sb", 0.875, 0.625, 0.2268], ["Ga", 0.0, 0.25, 0.1814], ["Ga", 0.25, 0.0, 0.1814], ["Ga", 0.0, 0.75, 0.1814], ["Ga", 0.25, 0.5, 0.1814], ["Ga", 0.5, 0.25, 0.1814], ["Ga", 0.75, 0.0, 0.1814], ["Ga", 0.5, 0.75, 0.1814], ["Ga", 0.75, 0.5, 0.1814], ["Sb", 0.125, 0.125, 0.1361], ["Sb", 0.375, 0.375, 0.1361], ["Sb", 0.125, 0.625, 0.1361], ["Sb", 0.375, 0.875, 0.1361], ["Sb", 0.625, 0.125, 0.1361], ["Sb", 0.875, 0.375, 0.1361], ["Sb", 0.625, 0.625, 0.1361], ["Sb", 0.875, 0.875, 0.1361], ["Ga", 0.9999, 0.9988, 0.0903], ["Ga", 0.2478, 0.2494, 0.0883], ["Ga", 0.0054, 0.4942, 0.0876], ["Ga", 0.2479, 0.7449, 0.0902], ["Ga", 0.4979, 0.0044, 0.0917], ["Ga", 0.7505, 0.2563, 0.0888], ["Ga", 0.4981, 0.502, 0.0909], ["Ga", 0.7485, 0.7578, 0.0908], ["Sb", 0.1281, 0.364, 0.037], ["Sb", 0.3807, 0.1262, 0.0435], ["Sb", 0.1307, 0.8749, 0.0436], ["Sb", 0.3658, 0.6122, 0.0441], ["Sb", 0.6279, 0.3927, 0.0433], ["Sb", 0.8727, 0.1223, 0.0446], ["Sb", 0.6281, 0.8936, 0.0459], ["Sb", 0.8713, 0.6307, 0.0457], ["Ga", 0.9998, 0.2221, 0.9931], ["Ga", 0.2981, 0.9586, 0.0024], ["Ga", 0.9855, 0.7647, 0.0015], ["Ga", 0.2989, 0.4437, 0.9925], ["Ga", 0.5082, 0.2603, 0.9996], ["Ga", 0.7023, 0.0617, 0.9984], ["Ga", 0.4915, 0.7601, 0.012], ["Ga", 0.7042, 0.5671, 0.0006], ["O", 0.3671, 0.6738, 0.657], ["O", 0.7413, 0.3623, 0.9001], ["O", 0.4743, 0.4964, 0.5047], ["O", 0.3333, 0.6985, 0.7638], ["Sc", 0.878, 0.546, 0.7294], ["O", 0.9176, 0.7175, 0.7069], ["O", 0.6094, 0.2289, 0.5748], ["O", 0.8215, 0.1491, 0.7398], ["Sc", 0.6315, 0.0985, 0.5412], ["Sc", 0.5028, 0.7565, 0.6747], ["Sc", 0.5443, 0.6323, 0.5334], ["O", 0.8463, 0.4061, 0.7656], ["Sc", 0.6909, 0.9792, 0.9018], ["O", 0.5442, 0.5369, 0.8977], ["Sc", 0.9419, 0.0412, 0.8625], ["O", 0.1468, 0.6548, 0.5955], ["O", 0.4507, 0.7379, 0.9191], ["Sc", 0.9123, 0.4226, 0.6315], ["O", 0.0469, 0.5809, 0.7161], ["B", 0.5724, 0.8559, 0.5717], ["Sc", 0.9029, 0.3364, 0.5436], ["O", 0.0783, 0.7166, 0.6663], ["Sc", 0.9161, 0.7934, 0.7628], ["Sc", 0.5965, 0.4655, 0.6901], ["O", 0.5807, 0.1268, 0.6443], ["Sc", 0.7058, 0.6565, 0.6196], ["B", 0.1025, 0.8217, 0.7959], ["O", 0.7206, 0.567, 0.7206], ["O", 0.3195, 0.4537, 0.869], ["Sc", 0.8941, 0.9718, 0.6047], ["O", 0.8884, 0.814, 0.6255], ["Sc", 0.282, 0.3543, 0.6466], ["Sc", 0.4063, 0.0639, 0.6693], ["O", 0.2823, 0.7819, 0.5138], ["Sc", 0.5937, 0.3987, 0.8671], ["Sc", 0.1963, 0.0775, 0.9149], ["Sc", 0.2486, 0.6484, 0.8204], ["Sc", 0.6233, 0.9711, 0.634], ["O", 0.7503, 0.1493, 0.5009], ["Sc", 0.3584, 0.4557, 0.7326], ["O", 0.589, 0.6639, 0.9872], ["O", 0.4062, 0.3425, 0.9707], ["Sc", 0.6025, 0.6702, 0.9271], ["O", 0.6522, 0.3568, 0.7294], ["Sc", 0.1152, 0.3595, 0.8226], ["B", 0.0213, 0.1893, 0.5876], ["O", 0.343, 0.8869, 0.7428], ["O", 0.3117, 0.5074, 0.7884], ["B", 0.3846, 0.7846, 0.7483], ["O", 0.2601, 0.4751, 0.9414], ["O", 0.8664, 0.63, 0.8768], ["O", 0.0118, 0.7799, 0.8158], ["O", 0.9889, 0.9927, 0.4898], ["O", 0.0979, 0.5279, 0.8325], ["O", 0.7496, 0.579, 0.9487], ["O", 0.4384, 0.3991, 0.6648], ["O", 0.4985, 0.7705, 0.7376], ["Sc", 0.7736, 0.0084, 0.7704], ["O", 0.411, 0.1034, 0.7256], ["Sc", 0.7966, 0.2976, 0.7188], ["Sc", 0.3998, 0.8931, 0.9228], ["Sc", 0.8926, 0.082, 0.693], ["O", 0.7605, 0.0433, 0.9489], ["Sc", 0.8389, 0.4939, 0.912], ["Sc", 0.6565, 0.3985, 0.5685], ["O", 0.0888, 0.1772, 0.9496], ["O", 0.4123, 0.8668, 0.9852], ["O", 0.9107, 0.4135, 0.6914], ["Sc", 0.3762, 0.3778, 0.8186], ["O", 0.5298, 0.8041, 0.5395], ["O", 0.5467, 0.9663, 0.5763], ["Sc", 0.9812, 0.682, 0.61], ["O", 0.8044, 0.3424, 0.5922], ["O", 0.0184, 0.3068, 0.5944], ["Sc", 0.847, 0.776, 0.9079], ["Sc", 0.8221, 0.8418, 0.6794], ["O", 0.9469, 0.6706, 0.5529], ["O", 0.8912, 0.6312, 0.78], ["O", 0.8507, 0.5798, 0.6278], ["O", 0.0829, 0.8522, 0.7575], ["Sc", 0.0818, 0.4147, 0.7003], ["O", 0.5011, 0.5291, 0.7336], ["O", 0.9488, 0.7799, 0.9522], ["O", 0.151, 0.1208, 0.4781], ["O", 0.995, 0.4597, 0.9159], ["O", 0.8346, 0.2251, 0.6674], ["O", 0.3202, 0.9812, 0.877], ["O", 0.8745, 0.9364, 0.7248], ["O", 0.9452, 0.3242, 0.8197], ["Sc", 0.7579, 0.2132, 0.9306], ["Sc", 0.4687, 0.9962, 0.7635], ["O", 0.284, 0.022, 0.5442], ["Sc", 0.9652, 0.6248, 0.8304], ["Sc", 0.4707, 0.6055, 0.7898], ["Sc", 0.437, 0.1092, 0.8727], ["O", 0.9818, 0.4802, 0.5545], ["Sc", 0.4032, 0.9241, 0.5244], ["O", 0.2358, 0.473, 0.6933], ["Sc", 0.1315, 0.1253, 0.6528], ["Sc", 0.384, 0.6062, 0.8909], ["O", 0.2273, 0.5093, 0.5352], ["O", 0.521, 0.4563, 0.8148], ["O", 0.5762, 0.6023, 0.6502], ["Sc", 0.3116, 0.1799, 0.7694], ["Sc", 0.258, 0.6591, 0.5528], ["O", 0.2223, 0.6468, 0.8806], ["Sc", 0.5082, 0.28, 0.6254], ["O", 0.6509, 0.572, 0.5716], ["O", 0.6944, 0.1399, 0.8802], ["Sc", 0.2336, 0.9892, 0.8273], ["O", 0.6188, 0.0139, 0.7718], ["O", 0.628, 0.1882, 0.9766], ["O", 0.3919, 0.9002, 0.4653], ["O", 0.4804, 0.404, 0.5834], ["O", 0.6896, 0.8047, 0.9143], ["Sc", 0.0096, 0.29, 0.9141], ["O", 0.0534, 0.0567, 0.6973], ["O", 0.5196, 0.0383, 0.5022], ["O", 0.1555, 0.2756, 0.674], ["O", 0.4007, 0.6681, 0.8379], ["O", 0.3205, 0.1765, 0.9081], ["B", 0.0206, 0.674, 0.6964], ["O", 0.6173, 0.6386, 0.4749], ["O", 0.9953, 0.5766, 0.4935], ["O", 0.9782, 0.1182, 0.6205], ["O", 0.1085, 0.0377, 0.8633], ["O", 0.7629, 0.8267, 0.7728], ["O", 0.2001, 0.8278, 0.8147], ["O", 0.1975, 0.0575, 0.7715], ["Sc", 0.7934, 0.2289, 0.8416], ["Sc", 0.3403, 0.3367, 0.911], ["Sc", 0.6602, 0.4543, 0.7785], ["O", 0.7672, 0.034, 0.5712], ["O", 0.468, 0.2892, 0.8705], ["O", 0.7353, 0.3723, 0.5194], ["O", 0.8922, 0.2822, 0.96], ["Sc", 0.1527, 0.5039, 0.8953], ["O", 0.6477, 0.3541, 0.6423], ["B", 0.9724, 0.58, 0.5328], ["Sc", 0.2906, 0.1798, 0.5692], ["Sc", 0.6676, 0.7143, 0.7473], ["O", 0.2799, 0.5013, 0.6176], ["O", 0.6325, 0.8082, 0.6012], ["Sc", 0.8765, 0.057, 0.5236], ["O", 0.5212, 0.9946, 0.9044], ["O", 0.9053, 0.1885, 0.8866], ["O", 0.3215, 0.266, 0.5138], ["O", 0.2564, 0.9678, 0.9507], ["O", 0.9649, 0.1756, 0.5482], ["O", 0.4125, 0.6262, 0.5686], ["O", 0.4903, 0.9194, 0.6622], ["Sc", 0.1344, 0.4513, 0.5837], ["O", 0.3883, 0.3189, 0.7586], ["O", 0.8483, 0.0811, 0.8174], ["Sc", 0.1773, 0.9684, 0.7249], ["O", 0.0664, 0.4839, 0.6395], ["O", 0.992, 0.9595, 0.561], ["O", 0.2445, 0.2707, 0.8126], ["Sc", 0.2103, 0.6112, 0.6535], ["O", 0.3923, 0.0767, 0.8105], ["O", 0.8506, 0.9221, 0.8821], ["O", 0.6321, 0.6226, 0.7916], ["O", 0.1353, 0.1419, 0.5823], ["Sc", 0.7309, 0.216, 0.6252], ["B", 0.9421, 0.3668, 0.7821], ["Sc", 0.3594, 0.4153, 0.5397], ["O", 0.0402, 0.3748, 0.7618], ["O", 0.2497, 0.0224, 0.6719], ["Sc", 0.1143, 0.0313, 0.5327], ["O", 0.7849, 0.994, 0.6541], ["O", 0.2503, 0.3312, 0.5842], ["O", 0.6974, 0.3482, 0.8223], ["O", 0.3608, 0.1916, 0.6276], ["Sc", 0.4379, 0.5468, 0.6207], ["O", 0.1398, 0.3355, 0.8816], ["O", 0.6762, 0.778, 0.6819], ["O", 0.9125, 0.3428, 0.4807]]}, "structure_after_r2scan": {"lattice_angstrom": [[12.272, 0.0, 0.0], [0.0, 12.272, 0.0], [0.0, 0.0, 33.824]], "sites_fractional": [["Ga", 0.0353, 0.0456, 0.4433], ["Ga", 0.2445, 0.2174, 0.4645], ["Ga", 0.9729, 0.4594, 0.4571], ["Ga", 0.2781, 0.7829, 0.4562], ["Ga", 0.4869, 0.9934, 0.4477], ["Ga", 0.76, 0.2739, 0.4705], ["Ga", 0.5165, 0.5141, 0.4523], ["Ga", 0.7058, 0.7025, 0.4427], ["Sb", 0.1343, 0.3691, 0.416], ["Sb", 0.3725, 0.1319, 0.4076], ["Sb", 0.1285, 0.8756, 0.409], ["Sb", 0.3738, 0.6288, 0.4106], ["Sb", 0.6305, 0.368, 0.4134], ["Sb", 0.8735, 0.147, 0.4087], ["Sb", 0.6325, 0.88, 0.4078], ["Sb", 0.8731, 0.6075, 0.4087], ["Ga", 0.0071, 0.2572, 0.3639], ["Ga", 0.2509, 0.9993, 0.3627], ["Ga", 0.998, 0.7485, 0.3647], ["Ga", 0.2481, 0.4989, 0.3657], ["Ga", 0.5026, 0.2534, 0.3637], ["Ga", 0.7631, 0.0091, 0.3635], ["Ga", 0.5, 0.7512, 0.3636], ["Ga", 0.7443, 0.4933, 0.3624], ["Sb", 0.125, 0.125, 0.3175], ["Sb", 0.375, 0.375, 0.3175], ["Sb", 0.125, 0.625, 0.3175], ["Sb", 0.375, 0.875, 0.3175], ["Sb", 0.625, 0.125, 0.3175], ["Sb", 0.875, 0.375, 0.3175], ["Sb", 0.625, 0.625, 0.3175], ["Sb", 0.875, 0.875, 0.3175], ["Ga", 0.0, 0.0, 0.2721], ["Ga", 0.25, 0.25, 0.2721], ["Ga", 0.0, 0.5, 0.2721], ["Ga", 0.25, 0.75, 0.2721], ["Ga", 0.5, 0.0, 0.2721], ["Ga", 0.75, 0.25, 0.2721], ["Ga", 0.5, 0.5, 0.2721], ["Ga", 0.75, 0.75, 0.2721], ["Sb", 0.125, 0.375, 0.2268], ["Sb", 0.375, 0.125, 0.2268], ["Sb", 0.125, 0.875, 0.2268], ["Sb", 0.375, 0.625, 0.2268], ["Sb", 0.625, 0.375, 0.2268], ["Sb", 0.875, 0.125, 0.2268], ["Sb", 0.625, 0.875, 0.2268], ["Sb", 0.875, 0.625, 0.2268], ["Ga", 0.0, 0.25, 0.1814], ["Ga", 0.25, 0.0, 0.1814], ["Ga", 0.0, 0.75, 0.1814], ["Ga", 0.25, 0.5, 0.1814], ["Ga", 0.5, 0.25, 0.1814], ["Ga", 0.75, 0.0, 0.1814], ["Ga", 0.5, 0.75, 0.1814], ["Ga", 0.75, 0.5, 0.1814], ["Sb", 0.125, 0.125, 0.1361], ["Sb", 0.375, 0.375, 0.1361], ["Sb", 0.125, 0.625, 0.1361], ["Sb", 0.375, 0.875, 0.1361], ["Sb", 0.625, 0.125, 0.1361], ["Sb", 0.875, 0.375, 0.1361], ["Sb", 0.625, 0.625, 0.1361], ["Sb", 0.875, 0.875, 0.1361], ["Ga", 0.9996, 0.9978, 0.09], ["Ga", 0.2469, 0.2481, 0.0878], ["Ga", 0.0061, 0.4929, 0.0872], ["Ga", 0.246, 0.7437, 0.0896], ["Ga", 0.498, 0.0034, 0.0919], ["Ga", 0.7511, 0.2563, 0.0888], ["Ga", 0.4969, 0.5025, 0.0906], ["Ga", 0.7491, 0.7572, 0.0909], ["Sb", 0.1236, 0.359, 0.0355], ["Sb", 0.3786, 0.1217, 0.0434], ["Sb", 0.1277, 0.8731, 0.0425], ["Sb", 0.3608, 0.6079, 0.0432], ["Sb", 0.6281, 0.3926, 0.0435], ["Sb", 0.867, 0.1172, 0.0442], ["Sb", 0.6249, 0.8888, 0.0457], ["Sb", 0.867, 0.6267, 0.0451], ["Ga", 0.9911, 0.2154, 0.9919], ["Ga", 0.296, 0.955, 0.0014], ["Ga", 0.9785, 0.7627, 0.0015], ["Ga", 0.2947, 0.4382, 0.9912], ["Ga", 0.5079, 0.2567, 0.002], ["Ga", 0.6966, 0.0547, 0.9983], ["Ga", 0.4867, 0.7562, 0.0117], ["Ga", 0.6993, 0.5669, 0.9995], ["O", 0.3518, 0.6606, 0.6547], ["O", 0.7312, 0.3512, 0.8989], ["O", 0.4659, 0.483, 0.5028], ["O", 0.3216, 0.6832, 0.7636], ["Sc", 0.8604, 0.5262, 0.7264], ["O", 0.9011, 0.7, 0.7049], ["O", 0.5948, 0.2196, 0.5722], ["O", 0.804, 0.1331, 0.7386], ["Sc", 0.6178, 0.0889, 0.5385], ["Sc", 0.4878, 0.7425, 0.6723], ["Sc", 0.5298, 0.6218, 0.5309], ["O", 0.828, 0.3856, 0.7614], ["Sc", 0.6784, 0.964, 0.9011], ["O", 0.5251, 0.5172, 0.8984], ["Sc", 0.9282, 0.0231, 0.8616], ["O", 0.1338, 0.6458, 0.5936], ["O", 0.4332, 0.7224, 0.9185], ["Sc", 0.8956, 0.4188, 0.6271], ["O", 0.0276, 0.5613, 0.7134], ["B", 0.5582, 0.8444, 0.5692], ["Sc", 0.8886, 0.3261, 0.5408], ["O", 0.0643, 0.7008, 0.6656], ["Sc", 0.9031, 0.7729, 0.7609], ["Sc", 0.5764, 0.4489, 0.6883], ["O", 0.5665, 0.113, 0.6406], ["Sc", 0.6877, 0.6444, 0.618], ["B", 0.0901, 0.8053, 0.7939], ["O", 0.7026, 0.5488, 0.719], ["O", 0.3041, 0.43, 0.8683], ["Sc", 0.8797, 0.9629, 0.6033], ["O", 0.882, 0.8068, 0.6248], ["Sc", 0.2682, 0.3397, 0.644], ["Sc", 0.3909, 0.0485, 0.6658], ["O", 0.2709, 0.7725, 0.5114], ["Sc", 0.585, 0.3849, 0.8655], ["Sc", 0.1873, 0.0695, 0.9134], ["Sc", 0.2332, 0.6317, 0.8196], ["Sc", 0.6109, 0.9586, 0.6313], ["O", 0.7379, 0.1369, 0.4988], ["Sc", 0.3392, 0.4427, 0.7313], ["O", 0.58, 0.657, 0.9861], ["O", 0.4049, 0.3366, 0.9723], ["Sc", 0.5856, 0.6564, 0.9259], ["O", 0.6314, 0.3393, 0.7279], ["Sc", 0.0977, 0.3404, 0.8181], ["B", 0.0069, 0.1787, 0.5844], ["O", 0.326, 0.8687, 0.7392], ["O", 0.2962, 0.4907, 0.7878], ["B", 0.3698, 0.768, 0.746], ["O", 0.2595, 0.4647, 0.9391], ["O", 0.8563, 0.6138, 0.8761], ["O", 0.0017, 0.7566, 0.8132], ["O", 0.9771, 0.9849, 0.4877], ["O", 0.0831, 0.5088, 0.8299], ["O", 0.7407, 0.5739, 0.9468], ["O", 0.4233, 0.3864, 0.6622], ["O", 0.4836, 0.7564, 0.7349], ["Sc", 0.7591, 0.9894, 0.7683], ["O", 0.3964, 0.0861, 0.7225], ["Sc", 0.7745, 0.279, 0.7147], ["Sc", 0.3877, 0.8815, 0.9215], ["Sc", 0.877, 0.0646, 0.6923], ["O", 0.747, 0.031, 0.9481], ["Sc", 0.8303, 0.4803, 0.9124], ["Sc", 0.6402, 0.3863, 0.5636], ["O", 0.0792, 0.1672, 0.9483], ["O", 0.4087, 0.862, 0.9837], ["O", 0.8911, 0.3962, 0.6865], ["Sc", 0.3607, 0.3601, 0.8174], ["O", 0.5133, 0.7923, 0.5376], ["O", 0.5341, 0.9547, 0.574], ["Sc", 0.9688, 0.6742, 0.6083], ["O", 0.7873, 0.3346, 0.5897], ["O", 0.0045, 0.296, 0.591], ["Sc", 0.8312, 0.7585, 0.9084], ["Sc", 0.8078, 0.8259, 0.6776], ["O", 0.9287, 0.6634, 0.5519], ["O", 0.876, 0.6102, 0.7777], ["O", 0.8353, 0.5742, 0.6264], ["O", 0.07, 0.836, 0.7556], ["Sc", 0.064, 0.3974, 0.6957], ["O", 0.483, 0.5133, 0.7327], ["O", 0.9327, 0.7739, 0.9528], ["O", 0.1397, 0.1147, 0.4771], ["O", 0.9861, 0.4439, 0.9166], ["O", 0.8137, 0.2006, 0.6654], ["O", 0.3067, 0.9727, 0.8756], ["O", 0.8616, 0.9196, 0.7234], ["O", 0.9282, 0.3017, 0.8147], ["Sc", 0.7466, 0.1997, 0.929], ["Sc", 0.4529, 0.9776, 0.7601], ["O", 0.2693, 0.0111, 0.542], ["Sc", 0.9503, 0.604, 0.8285], ["Sc", 0.4554, 0.5873, 0.7896], ["Sc", 0.4256, 0.0956, 0.8704], ["O", 0.9627, 0.4726, 0.5548], ["Sc", 0.3889, 0.9136, 0.5219], ["O", 0.2185, 0.4579, 0.6907], ["Sc", 0.1162, 0.11, 0.6495], ["Sc", 0.3649, 0.588, 0.8922], ["O", 0.2108, 0.4969, 0.533], ["O", 0.5066, 0.4384, 0.8135], ["O", 0.5586, 0.5873, 0.6485], ["Sc", 0.2998, 0.1629, 0.7669], ["Sc", 0.2409, 0.6481, 0.5495], ["O", 0.205, 0.6254, 0.8789], ["Sc", 0.4952, 0.2662, 0.6233], ["O", 0.6322, 0.5593, 0.5701], ["O", 0.6812, 0.1257, 0.8788], ["Sc", 0.2182, 0.9775, 0.8258], ["O", 0.6037, 0.9913, 0.7673], ["O", 0.6222, 0.1805, 0.9773], ["O", 0.3809, 0.8926, 0.4629], ["O", 0.4651, 0.3906, 0.5816], ["O", 0.6733, 0.7909, 0.913], ["Sc", 0.9948, 0.2727, 0.9121], ["O", 0.0391, 0.0405, 0.6942], ["O", 0.5052, 0.0289, 0.5007], ["O", 0.1402, 0.2606, 0.6704], ["O", 0.3842, 0.6466, 0.838], ["O", 0.312, 0.1697, 0.9068], ["B", 0.0038, 0.6559, 0.6944], ["O", 0.6079, 0.6303, 0.4735], ["O", 0.9836, 0.5686, 0.4937], ["O", 0.9639, 0.1085, 0.6176], ["O", 0.095, 0.0258, 0.8624], ["O", 0.7496, 0.8064, 0.7697], ["O", 0.1859, 0.8155, 0.8136], ["O", 0.1849, 0.0411, 0.769], ["Sc", 0.7803, 0.2099, 0.8391], ["Sc", 0.3508, 0.3255, 0.912], ["Sc", 0.644, 0.4358, 0.7763], ["O", 0.7518, 0.0279, 0.5708], ["O", 0.4637, 0.273, 0.8694], ["O", 0.7236, 0.3571, 0.516], ["O", 0.8799, 0.2684, 0.9587], ["Sc", 0.1407, 0.4788, 0.8928], ["O", 0.6335, 0.3373, 0.6426], ["B", 0.956, 0.5718, 0.5325], ["Sc", 0.2767, 0.1693, 0.5662], ["Sc", 0.6514, 0.6959, 0.7448], ["O", 0.2646, 0.4875, 0.6153], ["O", 0.6203, 0.7964, 0.5983], ["Sc", 0.8623, 0.0436, 0.5217], ["O", 0.5085, 0.9808, 0.902], ["O", 0.8901, 0.1709, 0.8848], ["O", 0.3109, 0.2559, 0.5123], ["O", 0.2514, 0.9628, 0.9499], ["O", 0.9482, 0.165, 0.5456], ["O", 0.3947, 0.6094, 0.5651], ["O", 0.4773, 0.9054, 0.6596], ["Sc", 0.1196, 0.4375, 0.5811], ["O", 0.3713, 0.3047, 0.756], ["O", 0.8327, 0.0596, 0.8163], ["Sc", 0.1626, 0.9526, 0.7222], ["O", 0.0509, 0.4729, 0.6367], ["O", 0.9752, 0.9494, 0.5589], ["O", 0.2302, 0.2522, 0.8101], ["Sc", 0.1966, 0.5983, 0.651], ["O", 0.3809, 0.0611, 0.8079], ["O", 0.8367, 0.9052, 0.8822], ["O", 0.6167, 0.6054, 0.7897], ["O", 0.1201, 0.1309, 0.579], ["Sc", 0.7175, 0.2039, 0.6212], ["B", 0.9241, 0.3455, 0.7774], ["Sc", 0.3464, 0.4063, 0.5374], ["O", 0.0216, 0.3557, 0.7569], ["O", 0.2348, 0.0064, 0.6688], ["Sc", 0.1005, 0.0198, 0.5304], ["O", 0.7696, 0.9765, 0.6532], ["O", 0.235, 0.3188, 0.5818], ["O", 0.686, 0.3328, 0.8207], ["O", 0.3463, 0.1794, 0.6253], ["Sc", 0.4231, 0.5327, 0.6176], ["O", 0.1125, 0.3169, 0.8756], ["O", 0.662, 0.7583, 0.6784], ["O", 0.9049, 0.337, 0.4792]]}, "definitions": "The barrier for holes is the channel's valence edge less the insulator's, and that for electrons is the insulator's conduction edge less the channel's. By our own rule, the glass's valence edge passes over one filled level for every 20 anions, which in oxides usually puts it 0.2 to 0.7 eV under the highest, and with nitrogen can put it further. Its conduction edge passes over up to as many empty levels that are spread over fewer than ten atoms.", "run_times": ["r²SCAN and HSE06 on the channel's crystal in our DFT code (8 atoms): 64 s on 16 vCPUs (AMD EPYC).", "melt, quench and vibrations of the glass with PET-MAD, 6 runs (105 atoms): 1,580 to 1,895 s each on 4 vCPUs (AMD EPYC).", "r²SCAN relaxation of the glass in our DFT code, 6 runs (105 atoms): 182 to 604 s each on 16 vCPUs (AMD EPYC, Intel Xeon).", "levels of the glass in our DFT code, once with HSE06 and twice with dielectric-dependent PBE0, 6 runs (105 atoms): 257 to 541 s each on 16 vCPUs (AMD EPYC, Intel Xeon).", "melt and quench of the insulator on the channel with PET-MAD, 10 runs (265 atoms): 1,085 to 3,326 s each on 16 vCPUs (AMD EPYC, Intel Xeon).", "r²SCAN relaxation of the stack in our DFT code, 10 runs (265 atoms): 311 to 919 s each on 16 vCPUs (AMD EPYC, Intel Xeon)."]}